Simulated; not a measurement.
{"formula": "KLiPbS2", "space_group": "C2/m", "property": "effective masses", "method": {"name": "r²SCAN+rVV10 without spin–orbit coupling or phonons, as the bare bands' conductivity masses, averaged over each edge's carriers at 300 K", "program": "The DFT code and BoltzTraP2 26.3.1", "known_error": "In our tests against HSE06 with spin–orbit coupling, r²SCAN's mean masses were 8% off for the electrons of 12 semiconductors and 13% off for the holes of nine, which were mostly too light."}, "notes": ["The layers lie in the bc plane.", "A carrier's mass is the harmonic mean over directions.", "The distance to the next band is the least at one k-point, among the states within 0.1 eV of the edge.", "Spin–orbit coupling on its heavy atoms can change the masses markedly.", "Coordinates of k are in the reciprocal axes of the conventional cell.", "The remaining notes are on the crystal's structure and ground state.", "The gap in r²SCAN+rVV10 is typically 20 to 30% too narrow, by our tests.", "With spin–orbit coupling a gap in r²SCAN+rVV10 is usually too narrow, so it needn't be nearer the real one than the gap without."], "caution": "Some of these results are doubtful; see the notes after them.", "structure": {"cell": {"a": 14.752, "b": 4.152, "c": 8.552, "beta": 96.7}, "sites": [["K", "4i", 0.189, 0, 0.3005], ["Li", "4i", 0.1928, 0, 0.923], ["Pb", "4i", 0.4593, 0, 0.2563], ["S", "4i", 0.1415, 0, 0.6429], ["S", "4i", 0.3608, 0, 0.9778]], "relaxed_in": "r²SCAN+rVV10", "starting_structure": "a calculated one from the Alexandria database"}, "values": {"electron_mass_mₑ": 0.36, "electron_masses_by_direction_mₑ": {"along b": 0.22, "at 18° from c": 0.45, "at 18° from the normal to the bc plane": 0.67}, "electron_mass_within_layers_mₑ": 0.29, "electron_density_of_states_mass_mₑ": 0.39, "effective_density_of_conduction_states_at_300_K_per_cm3": 6e+18, "conduction_bottom_at": "zone-boundary point k = (1, 0, 0)", "distance_to_the_next_conduction_band_eV": 0.91, "hole_mass_mₑ": 2.4, "hole_masses_by_direction_mₑ": {"at 6° from the normal to the bc plane": 1.8, "along b": 2.1, "at 6° from c": 4.3}, "hole_mass_within_layers_mₑ": 2.8, "hole_density_of_states_mass_mₑ": 5.4, "effective_density_of_valence_states_at_300_K_per_cm3": 3.2e+20, "valence_top_at": "zone-boundary point k = (0, 0, 0.5)", "distance_to_the_next_valence_band_eV": 0.11}, "ground_state": {"method": "r²SCAN+rVV10", "program": "dft", "energy_above_hull_meV_per_atom": 41, "magnetic_order": "none"}, "notes_on_the_results": {"notes": ["HSE06 puts the valence top near k = (1, 0.17, 0), so the holes' masses may differ from these."]}, "run_times": {"this_property": ["r²SCAN+rVV10 single point with band energies, 6 runs (10 atoms, 48 k-points): from 4 s (bands at 58 k-points) to 21 s (bands at 262 k-points) on 16 vCPUs, summing to 62 s.", "r²SCAN+rVV10 single point with band energies (10 atoms, 48 k-points, bands at 1 k-point): 12 s on 4 vCPUs (Intel Xeon).", "BoltzTraP2, band interpolation and Boltzmann transport (10 atoms, 5 bands, 691 irreducible k-points): 33 s on 4 vCPUs (AMD EPYC).", "Together these used 20 vCPU-minutes."]}}